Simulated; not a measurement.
{"formula": "K2SrCr2O8", "space_group": "R-3m", "property": "surface energy and band edges", "of": {"face": "(0 1 -1 5)", "termination": "O, with 2 O at 0.28 Å beneath it as cut"}, "method": {"name": "r²SCAN on a slab, with HSE06 for the band edges that are marked so", "program": "dft", "known_error": "In our tests on ten faces, ionisation energies were on average 0.4 eV off in HSE06 and 0.8 in r²SCAN, and up to 1.1 and 1.7 too low (MgO), and seven faces' affinities 0.3 and 0.4 eV off on average, and up to 0.9 and 1.2; the surface energy is untested."}, "notes": ["The cut breaks 16.5 K–O (2.63 to 2.95 Å) and 3.3 Sr–O (2.60 Å) bonds per nm², besides 3.3 Sr–O (3.26 Å) contacts, for the two new faces together.", "The slab is bare and stoichiometric. A learned potential (PET-OMat) chose its cut and starting positions, from which r²SCAN relaxed it, with its middle held. A reconstruction may have been missed.", "The remaining notes are on the crystal's structure and ground state.", "In a chromate or an alkali metal's vanadate, the gap in r²SCAN can be too wide, as four were by 15 to 23% in our tests."], "caution": "Some of these results are doubtful; see the notes after them.", "structure": {"cell": {"a": 5.641, "c": 21.055}, "sites": [["K", "6c", 0, 0, 0.1987], ["Sr", "3a", 0, 0, 0], ["Cr", "6c", 0, 0, 0.4011], ["O", "6c", 0, 0, 0.3238], ["O", "18h", 0.1591, 0.8409, 0.5735]], "relaxed_in": "r²SCAN", "starting_structure": "a calculated one from the Materials Cloud three-dimensional crystals database, as copied in the data set Massive Atomic Diversity", "slab": {"atoms": 78, "thickness_A": 19.1, "surface_cell": {"a": 5.64, "b": 11.11, "gamma": 75.3}}}, "values": {"surface_energy_J_per_m2": 0.36, "ionisation_energy_eV": 7.2, "electron_affinity_eV": 4.06, "ionisation_energy_hse06_eV": 7.93, "electron_affinity_hse06_eV": 3.64, "gap_at_face_eV": 3.14, "tensile_surface_stress_averaged_over_directions_N_per_m": 0.3, "outer_atoms_move_out_from_slab_middle_A": {"O": 0.05}}, "ground_state": {"method": "r²SCAN", "program": "dft", "energy_above_hull_meV_per_atom": 0, "magnetic_order": "none"}, "notes_on_the_results": {"notes": ["Relaxed in the learned potential, the crystal itself gains a little by distorting, which may have lowered this surface energy by up to 0.03 J/m²."]}, "run_times": {"this_property": ["The learned potential PET-OMat, first guess at the structure, which DFT may not use (13 atoms): 10 s on 4 vCPUs (Intel Xeon).", "The learned potential PET-OMat, screening and relaxations of candidate slabs, 3 runs (at most 128 atoms): from 3.8 min (1 face) to 14 min (14 faces) on 16 vCPUs, summing to 23 min.", "r²SCAN relaxation in a fixed cell (26 atoms, 9 k-points, cell with vacuum, 4 steps): 26 s on 4 vCPUs (AMD EPYC).", "r²SCAN relaxation in a fixed cell, 5 runs (9 k-points, cell with vacuum): from 47 s (39 atoms, 4 steps) to 6.6 min (65 atoms, 8 steps) on 16 vCPUs (AMD EPYC), summing to 18 min.", "r²SCAN single point, 7 runs: from 4 s (13 atoms, 4×4×4 k-mesh) to 66 s (39 atoms, 6 k-points, cell with vacuum) on 4 vCPUs, summing to 3.1 min.", "r²SCAN single point, 5 runs (cell with vacuum): from 19 s (39 atoms, 12 k-points) to 2.4 min (78 atoms, 8 k-points) on 16 vCPUs, summing to 5.5 min.", "r²SCAN single point with band energies, 3 runs (cell with vacuum): from 15 s (39 atoms, 16 k-points, bands at 12 k-points) to 3.9 min (78 atoms, 8 k-points, bands at 18 k-points) on 16 vCPUs (AMD EPYC), summing to 5.6 min.", "r²SCAN single point with band energies, 2 runs (13 atoms, bands at 1 k-point): 3 s (49 k-points) and 4 s (36 k-points) on 4 vCPUs (AMD EPYC).", "HSE06 single point with band energies (13 atoms, 36 k-points, bands at 2 k-points): 33 s on 16 vCPUs (Intel Xeon).", "HSE06 single point, 3 runs (cell with vacuum): from 94 s (26 atoms, 9 k-points) to 30 min (52 atoms, 9 k-points) on 16 vCPUs (AMD EPYC), summing to 36 min.", "Together these used 24 vCPU-hours.", "These runs were for 3 cuts of its faces together."]}}